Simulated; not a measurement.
{"formula": "IrF3", "space_group": "Fd-3m", "property": "electric field gradients and quadrupole couplings", "method": {"name": "r²SCAN", "program": "dft", "known_error": "These runs use's own PAW data, which differ from the ground state's."}, "notes": ["The gradients are for atoms at rest. Vzz is the tensor's principal value of largest size. A coupling is the size of eQVzz/h, for the isotope's tabulated quadrupole moment Q (Stone, IAEA, INDC(NDS)-0833, 2021).", "Spin–orbit coupling is left out, which can move the gradients at and beside Ir. In our tests it moved some heavy elements' by next to nothing, and Bi's in Bi₂Se₃ by over half.", "The remaining notes are on the crystal's structure and ground state.", "In our tests on compounds of Rh, Ir, Pd, Pt or Au with oxygen or a halogen, the gap in r²SCAN was typically 30 to 50% narrower than HSE06's, which may itself be too wide.", "With spin–orbit coupling a gap in r²SCAN is usually too narrow, so it needn't be nearer the real one than the gap without."], "values": {"sites": {"Ir": {"Vzz_1e21_V_per_m2": 3.28, "asymmetry": 0.0, "Vzz_axis": "along ⟨111⟩", "isotope": "191Ir", "quadrupole_coupling_size_MHz": 64.8, "highest_NQR_line_MHz": 32.4}, "F": {"Vzz_1e21_V_per_m2": 18.4, "asymmetry": 0.74}}}, "structure": {"origin_choice": 2, "cell": {"a": 10.303}, "sites": [["Ir", "16c", 0, 0, 0], ["F", "48f", 0.3316, 0.125, 0.125]], "relaxed_in": "r²SCAN", "starting_structure": "a calculated one from the Open Quantum Materials Database"}, "ground_state": {"method": "r²SCAN", "program": "dft", "energy_above_hull_meV_per_atom": 26, "magnetic_order": "none"}, "notes_on_the_results": {"notes": ["Among the atoms of Ir, Vzz lies along 4 different directions.", "By Löwdin's projections in the DFT code, Ir's d orbitals hold 7.12 electrons, and dxy + dx²−y² − (dxz + dyz)/2 − dz² is −0.21, with z along the axis of Vzz. These counts move charge from anions to cations, so they compare only between sites with like neighbours, and to about 0.03 electron. A positive imbalance makes Vzz more positive, but uneven p orbitals, which aren't counted, often outweigh it.", "The gradient at Ir is less sure than the known error says.", "The remaining notes are on the crystal's structure and ground state.", "The crystal lies 26 meV per atom above another structure of this formula, a measured one (COD 2310601) in space group R-3c."]}, "run_times": {"this_property": ["r²SCAN single point with electric field gradients (16 atoms, 5×5×5 k-mesh): 4 s on 4 vCPUs (AMD EPYC).", "r²SCAN single point (16 atoms, 5×5×5 k-mesh): 7 s on 4 vCPUs (AMD EPYC).", "Together these used 44 vCPU-seconds."]}}